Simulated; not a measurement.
{"formula": "Ba2Mg(BO3)2", "space_group": "R-3m", "property": "point defect", "of": {"defect": "Mg vacancy"}, "method": {"name": "HSE06 supercell at one k-point, with the atoms held where r²SCAN left them after a search in PBEsol, and corrected for its size", "program": "VASP 6.6.1, with our DFT code for the band gap and the permittivities, and pydefect 0.10.1 for the correction", "known_error": "This sort of defect wasn't checked systematically, but donors' levels deeper than 0.1 eV were 0.3 eV from measured ones on average, and anion vacancies' 0.5 eV; it binds localised holes less deeply than our study in r²SCAN, by up to 2 eV in the widest gaps."}, "notes": ["Charges from +2 to −2 were calculated, in a supercell of 66 atoms whose images lie 9.9 Å apart. There, at one mean-value k-point, away from Γ, VASP relaxed 24 defect structures with PBEsol, and then, with r²SCAN, the best at each charge that the defect held. A relaxation stops, often at its first step in the second functional, once it is predicted to gain under 4 meV more in the first or 8 meV in the second, and that gain is counted. One that runs out of steps may have up to 50 meV left. The size correction (after Kumagai and Oba) uses a static permittivity of 10.7 to 12.5 by axis.", "At a charge of 0 or above, the vacancy's holes can bond the anions around it in many ways. So further starting structures brought those anions together, or moved one towards the empty site. The most promising new structures, if any, were also relaxed in r²SCAN, and count where it finds them clearly lower. A still lower one isn't ruled out.", "Only the nearest neighbours are listed, so longer bonds may be left out.", "The remaining notes are on the crystal's structure and ground state.", "The gap in r²SCAN is typically 20 to 30% too narrow, by our tests."], "caution": "Some of these results are doubtful; see the notes after them.", "values": {"host_band_gap_eV": 6.61, "stable_charges": [0, -2], "further_charges_may_be_stable": true, "transition_levels": [{"charges": "0/-2", "above_valence_band_eV": 0.74, "below_conduction_band_eV": 5.87}]}, "structure": {"cell": {"a": 5.352, "c": 16.563}, "sites": [["Ba", "6c", 0, 0, 0.2238], ["Mg", "3a", 0, 0, 0], ["B", "6c", 0, 0, 0.4101], ["O", "18h", 0.1495, 0.8505, 0.5908]], "relaxed_in": "r²SCAN", "starting_structure": "a measured one from the Crystallography Open Database"}, "ground_state": {"method": "r²SCAN", "program": "our DFT code", "energy_above_hull_meV_per_atom": 0, "magnetic_order": "none"}, "notes_on_the_results": {"notes": ["VASP then ran HSE06 on four of the defect's structures and on the perfect cell, with the atoms held. Those are the states that were stable in r²SCAN or might become so, and the hybrid hasn't tested any other charge. The valence-band top is the perfect cell's highest level, moved by r²SCAN's step from its k-point to the true top, and the gap of 6.6 eV is HSE06's by our DFT code.", "As the Fermi level rises through the gap, the defect's charge goes from 0 to −2. (0/−2) lies 0.74 eV above the valence-band top and 5.87 eV below the conduction-band bottom. It takes more than one electron at once, but there the charge −1 lies 0.04 eV higher, so near that a negative U isn't shown. No positive state was found to be stable in the gap (though the crossing (+2/0) lies only 0.14 eV inside the valence band).", "Counting from the valence-band top, the study from r²SCAN's energies, in the same gap, has (0/−1) unsettled at 0.04 eV; (−1/−2) at 1.39 eV. That study's energy at a charge of −1 isn't plain r²SCAN's, whose self-interaction tends to spread a carrier. The trapped hole's energy is taken from its orbital, as calculated in the same structure without that carrier.", "At a charge of −2, its 6 nearest O (at first 2.12 Å away) move about 0.3 Å outwards. At a charge of 0, one O atom nearby moves 1.1 Å, and then has 1 B at 1.47 Å and 1 O at 1.52 Å, while 3 other O atoms move 0.5 to 1.0 Å.", "At a charge of +2, HSE06 leaves a force of 1.2 eV/Å, net of any in the perfect cell, on an atom of a localised state that misses being stable by 0.28 eV, so that state might gain up to some tenths of an eV by relaxing. With self-interaction taken out, the study in r²SCAN traps a hole 1.39 eV from the valence-band top, at a charge of −1. Methods can differ by half an eV or more on such a carrier, even on one structure.", "HSE06 often makes so wide a gap too narrow, by a few tenths of an eV or, in the widest, by over 2 eV, so levels may lie further from one edge or both than is given, and one just inside the true gap may be missed."]}, "run_times": {"this_property": ["Our DFT code, r²SCAN single point (11 atoms, 108 k-points): 3 s on 4 vCPUs (AMD EPYC 9R45).", "Our DFT code, HSE06 single point with band energies (11 atoms, 50 k-points, bands at 1 k-point): 16 s on 16 vCPUs (AMD EPYC).", "Our DFT code, r²SCAN single point with band energies (11 atoms, 196 k-points, bands at 4 k-points): 7 s on 4 vCPUs (AMD EPYC).", "Our DFT code, r²SCAN DFPT Γ-point phonons, permittivity and Born charges with their ground state (11 atoms, 108 k-points, further k-points of its own for the field's response): 48 s on 4 vCPUs (Intel Xeon 6975P-C).", "pydefect, finite-size charge corrections, 35 runs: 2 to 7 s each on 4 vCPUs (AMD EPYC), summing to 97 s.", "Its runs, timed or not, include those on the perfect crystal, and the semilocal search for the defect's structures."]}}